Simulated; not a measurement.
{"material": "amorphous SiO₂/largely crystalline HfO₂ with an oxide layer of 50% Mg and 50% Sr, at 10.9×10¹⁴ cations/cm²", "family": "thinner and thicker dipole layers between amorphous silica and largely crystalline hafnia", "design": {"dopant": "Mg", "codopant": "Sr", "share": 50, "cations": 12}, "added_cations_1e14_per_cm2": {"Mg": 5.44, "Sr": 5.44}, "method": "Learned potentials made this structure. NEP89 quenched the two films, and PET-MAD relaxed them, and then, with every mass set to 25 u, melted the middle of the stack at 5000 K, held it at 3200 K for 4.5 ps, cooled it to 1400 K in 9 ps and then to 100 K, and relaxed it. r²SCAN at 500 eV (PAW, Γ point, dipole correction) then relaxed it for up to 12 steps, towards 0.12 eV/Å. Atoms tagged 0 stayed where the potentials put them, and those tagged 2 moved as one body. The undoped stacks' and crystalline oxides' values were calculated beforehand in the DFT code, with the same PAW files. A threshold shift is the vacuum step of a blank, which is the same stack with a layer of HfO₂, less this stack's. The blank's layer has as many cations as this one. What HSE06 adds to the blank is taken from a blank with eight. No cell was tested for whether bonds still join the silica to the hafnia.", "check_against_measurements": "At this dose the method failed its check. With La, Al and Y, mean shifts from the blank were 0.37 V off, where predicting no shift gives 0.29, though the three came out in the measured order. From the stack with no layer, which wasn't the check's zero, they were 0.20 V off. The measured values were interpolated or scaled from other doses, and the other elements and quantities are unchecked at this one. Measured with Mg alone, in other stacks: −0.2 V (Ritzenthaler et al., ICICDT 2015) and −0.5 V (Sato et al., VLSI Symposium 2008), both at unknown doses. Measured with Sr alone, in other stacks: the most negative of five caps of unknown dose (Kirsch et al., Applied Physics Letters, 2008), whose shifts were 0.25 to 0.6 V in size (Sivasubramani et al., VLSI Symposium 2007).", "limits": "There is no silicon channel, gate metal or fixed charge, and the layer was put at the interface by hand. The potentials have no explicit long-range electrostatics. PET-MAD's energies favour large dipoles more than r²SCAN's do, so it probably exaggerates differences between layers. The slab's free faces can set its gap. The melt's height is fixed by an assumed volume for each oxide, which the added thickness mostly repeats.", "note": "This is one small glass. Its step scatters from glass to glass by 0.6 to 1.2 V, depending on the layer, so only the mean of many is a prediction. A state's shares are as the DFT code divides it among the atoms, and another division would give other shares.", "zero_of_the_shifts": "The blank only adds HfO₂ to HfO₂, which should shift nothing, yet its vacuum step lies 0.41 ± 0.05 V from that of the stack with no layer, for an unknown cause. So the zero of these shifts is unsure by about that much, and those from the blank were mostly more negative than the measured ones.", "threshold_shift_of_all_cells_V": {"mean": -1.234, "standard_error": 0.091, "cells": 128, "mean_from_the_stack_with_no_layer": -0.824}, "r2SCAN": {"vacuum_step_hafnia_less_silica_eV": -0.261, "slab_gap_eV": 4.308, "highest_filled_state_shares": {"O": 0.94, "Si": 0.0, "Hf": 0.03, "Mg": 0.01, "Sr": 0.02}, "lowest_empty_state_shares": {"O": 0.66, "Si": 0.16, "Hf": 0.03, "Mg": 0.07, "Sr": 0.08}, "threshold_shift_V": -1.264, "largest_force_left_eV_per_angstrom": 0.088, "dopants": {"Mg": {"effective_coordination_number": 4.1, "oxygen_bond_angstrom": 1.992, "share_of_its_oxygens_on_Si": 0.56, "share_of_its_oxygens_on_Hf": 0.44}, "Sr": {"effective_coordination_number": 5.19, "oxygen_bond_angstrom": 2.518, "share_of_its_oxygens_on_Si": 0.59, "share_of_its_oxygens_on_Hf": 0.41}}, "Si_O_Si_bridges": 41, "oxygens_on_one_Si": 14, "O_O_bonds": 0}, "structure_from_the_learned_potentials": {"cell_angstrom": [10.5, 10.5, 29.0], "elements": "O O Si Si O O O O O Si O O O Si Si Si O O Si O Si O O Si O Si O Si O O O O O O O Si Si O Si O Si Si Si O O O Si Si O Si O O O O Si O O Si O O O O O O Si O O O O O Si O Hf O O O O Hf Hf Hf O O O O O Hf O Hf O Hf O O O O Hf Hf O O Hf O O O Hf Hf Hf O O O O Hf O O Hf O O Hf Hf O O O O O O O O Hf O Hf O O O O Hf O O O Hf Hf O Hf O O Hf O O Mg O Mg O O Sr Mg Mg O O Sr Mg O O Sr Mg O Sr Sr Sr O O O", "tags": "010111000101001111101011001110110110000000100001010000011011101101010011221212221111212121112222121211121222112221121122122111121112122122211212111111111111111111111111", "positions_angstrom": [[4.548, 9.423, 6.112], [9.891, 3.629, 9.087], [1.286, 8.733, 8.722], [0.571, 2.603, 9.529], [3.268, 2.039, 14.569], [3.816, 1.721, 10.975], [8.358, 1.677, 8.283], [8.595, 7.397, 7.576], [8.01, 4.345, 7.388], [4.616, 5.413, 9.832], [7.079, 8.586, 5.623], [10.499, 1.527, 10.555], [4.397, 6.359, 8.5], [4.321, 5.8, 7.003], [6.295, 7.758, 13.124], [3.386, 0.432, 14.883], [9.197, 8.627, 10.079], [8.4, 1.745, 12.18], [0.85, 6.594, 12.983], [0.946, 1.65, 8.265], [9.332, 7.324, 9.052], [2.76, 8.645, 8.034], [5.942, 1.378, 9.538], [7.45, 5.793, 11.059], [8.089, 6.135, 5.397], [7.242, 4.876, 6.043], [7.133, 8.934, 13.861], [4.494, 2.235, 9.613], [4.952, 0.072, 15.116], [6.336, 0.711, 5.141], [2.526, 0.304, 16.284], [3.297, 5.564, 10.782], [6.229, 2.314, 7.18], [5.178, 8.51, 12.213], [2.424, 3.914, 12.767], [0.662, 1.818, 6.654], [0.393, 9.435, 6.047], [3.767, 2.085, 8.115], [6.037, 2.273, 5.582], [2.039, 2.406, 6.078], [8.977, 3.139, 7.852], [6.831, 1.205, 8.181], [9.972, 1.286, 12.047], [0.237, 0.528, 5.748], [6.647, 10.227, 7.56], [4.456, 2.57, 5.442], [3.451, 2.866, 6.697], [10.325, 8.946, 11.214], [1.895, 8.942, 5.605], [2.094, 4.618, 11.354], [9.952, 2.892, 6.569], [6.951, 3.549, 5.071], [3.434, 4.455, 6.979], [9.718, 8.455, 5.454], [8.378, 7.651, 5.989], [4.86, 3.836, 9.603], [1.724, 3.528, 10.186], [3.227, 8.516, 6.46], [9.901, 10.168, 12.183], [0.753, 5.474, 11.76], [0.543, 1.919, 13.043], [3.613, 6.975, 6.133], [8.922, 3.738, 13.785], [5.964, 6.004, 10.47], [6.135, 9.835, 6.062], [8.583, 6.168, 9.933], [0.512, 7.299, 8.898], [7.451, 6.792, 12.36], [0.296, 9.447, 7.66], [5.799, 5.492, 6.437], [7.795, 3.172, 12.794], [1.234, 9.233, 10.326], [1.685, 0.259, 22.399], [5.52, 9.013, 21.92], [7.724, 3.654, 16.452], [0.317, 0.263, 23.872], [1.446, 7.256, 20.198], [9.522, 2.009, 23.5], [1.685, 7.259, 22.398], [9.522, 9.007, 23.502], [4.024, 8.836, 18.447], [3.251, 3.961, 16.636], [3.853, 5.91, 18.917], [9.381, 7.242, 19.899], [5.565, 7.262, 23.878], [8.023, 7.293, 18.292], [8.377, 0.259, 23.928], [5.508, 5.4, 19.856], [2.797, 2.009, 22.116], [0.097, 5.562, 19.752], [4.296, 3.687, 19.976], [9.337, 2.153, 18.105], [0.318, 7.262, 23.873], [8.377, 3.76, 23.926], [4.27, 9.008, 23.503], [6.934, 7.259, 22.404], [6.739, 9.112, 18.212], [0.27, 5.515, 21.915], [2.757, 0.248, 18.525], [8.045, 2.009, 22.116], [3.176, 7.2, 16.317], [9.273, 9.003, 18.067], [8.003, 3.796, 18.454], [1.685, 3.759, 22.399], [5.495, 9.173, 19.818], [8.376, 7.258, 23.929], [5.566, 0.261, 23.877], [8.046, 5.51, 22.115], [9.47, 3.838, 19.958], [5.365, 1.943, 19.774], [8.048, 9.008, 22.116], [5.566, 3.761, 23.878], [4.269, 5.508, 23.504], [9.496, 0.314, 19.848], [1.48, 3.832, 20.23], [4.27, 2.008, 23.505], [8.142, 0.311, 18.28], [6.427, 7.303, 20.2], [0.271, 9.013, 21.916], [5.519, 5.514, 21.921], [9.34, 5.505, 17.939], [0.317, 3.76, 23.871], [3.125, 3.76, 23.926], [2.357, 7.103, 13.143], [4.183, 0.26, 20.05], [0.125, 2.088, 19.735], [6.766, 3.732, 20.235], [6.934, 0.258, 22.405], [6.749, 0.257, 20.245], [7.882, 7.378, 16.332], [6.759, 1.97, 18.304], [3.125, 0.259, 23.927], [2.616, 7.331, 18.136], [0.27, 2.014, 21.914], [2.798, 9.009, 22.112], [1.488, 0.29, 20.193], [9.521, 5.509, 23.501], [6.934, 3.76, 22.404], [5.519, 2.014, 21.92], [2.868, 3.864, 18.569], [1.444, 9.063, 18.23], [3.124, 7.259, 23.926], [0.074, 9.008, 19.725], [2.797, 5.509, 22.114], [2.923, 10.301, 13.435], [3.298, 8.632, 12.542], [7.639, 4.262, 11.561], [0.272, 5.127, 16.507], [4.073, 1.883, 18.153], [6.754, 5.53, 18.302], [5.426, 8.431, 16.143], [9.178, 2.383, 16.055], [0.381, 3.776, 13.793], [1.401, 5.504, 18.097], [6.434, 2.793, 13.549], [5.622, 2.315, 16.063], [2.056, 2.384, 16.179], [1.582, 2.104, 18.258], [10.442, 7.818, 12.39], [7.662, 5.488, 14.93], [2.629, 1.896, 12.641], [0.339, 5.892, 14.381], [5.976, 0.416, 12.682], [3.491, 5.476, 14.668], [9.121, 9.114, 15.226], [5.6, 6.749, 14.221], [0.4, 3.336, 15.732], [8.335, 0.572, 16.268]]}, "structure_after_r2SCAN": {"cell_angstrom": [10.5, 10.5, 29.0], "elements": "O O Si Si O O O O O Si O O O Si Si Si O O Si O Si O O Si O Si O Si O O O O O O O Si Si O Si O Si Si Si O O O Si Si O Si O O O O Si O O Si O O O O O O Si O O O O O Si O Hf O O O O Hf Hf Hf O O O O O Hf O Hf O Hf O O O O Hf Hf O O Hf O O O Hf Hf Hf O O O O Hf O O Hf O O Hf Hf O O O O O O O O Hf O Hf O O O O Hf O O O Hf Hf O Hf O O Hf O O Mg O Mg O O Sr Mg Mg O O Sr Mg O O Sr Mg O Sr Sr Sr O O O", "tags": "010111000101001111101011001110110110000000100001010000011011101101010011221212221111212121112222121211121222112221121122122111121112122122211212111111111111111111111111", "positions_angstrom": [[4.548, 9.423, 6.112], [9.872, 3.565, 9.123], [1.286, 8.733, 8.722], [0.733, 2.75, 9.46], [3.618, 2.376, 14.192], [3.844, 1.852, 10.89], [8.358, 1.677, 8.283], [8.595, 7.397, 7.576], [8.01, 4.345, 7.388], [4.766, 5.454, 9.804], [7.079, 8.586, 5.623], [11.127, 1.882, 10.803], [4.397, 6.359, 8.5], [4.321, 5.8, 7.003], [6.652, 8.064, 12.885], [3.817, 0.812, 14.616], [9.201, 8.671, 10.022], [8.65, 2.025, 11.878], [1.088, 6.854, 12.78], [0.946, 1.65, 8.265], [9.37, 7.367, 9.011], [2.76, 8.645, 8.034], [5.967, 1.4, 9.54], [7.572, 5.936, 10.92], [8.089, 6.135, 5.397], [7.242, 4.876, 6.043], [7.526, 9.278, 13.492], [4.55, 2.318, 9.557], [5.385, 0.436, 14.72], [6.336, 0.711, 5.141], [3.112, 0.779, 16.081], [3.546, 5.583, 10.852], [6.229, 2.314, 7.18], [5.449, 8.741, 12.032], [2.225, 3.9, 12.418], [0.662, 1.818, 6.654], [0.393, 9.435, 6.047], [3.767, 2.085, 8.115], [6.037, 2.273, 5.582], [2.039, 2.406, 6.078], [8.977, 3.139, 7.852], [6.831, 1.205, 8.181], [10.167, 1.468, 12.043], [0.237, 0.528, 5.748], [6.647, 10.227, 7.56], [4.456, 2.57, 5.442], [3.451, 2.866, 6.697], [10.343, 9.074, 11.117], [1.895, 8.942, 5.605], [2.151, 4.789, 11.095], [9.952, 2.892, 6.569], [6.951, 3.549, 5.071], [3.434, 4.455, 6.979], [9.718, 8.455, 5.454], [8.378, 7.651, 5.989], [5.024, 3.889, 9.499], [1.842, 3.903, 9.746], [3.227, 8.516, 6.46], [9.913, 10.376, 11.936], [0.971, 5.854, 11.47], [0.508, 1.846, 13.34], [3.613, 6.975, 6.133], [9.238, 4.023, 13.465], [6.09, 6.158, 10.346], [6.135, 9.835, 6.062], [8.716, 6.14, 9.801], [0.512, 7.299, 8.898], [7.723, 7.038, 12.096], [0.296, 9.447, 7.66], [5.799, 5.492, 6.437], [8.049, 3.394, 12.607], [1.238, 9.338, 10.244], [2.416, 0.811, 21.998], [6.25, 9.565, 21.519], [8.332, 4.13, 16.097], [1.047, 0.814, 23.471], [2.151, 7.77, 19.801], [10.253, 2.56, 23.099], [2.415, 7.811, 21.997], [10.253, 9.559, 23.101], [4.669, 9.333, 18.094], [3.836, 4.393, 16.233], [4.531, 6.428, 18.467], [10.071, 7.769, 19.525], [6.296, 7.814, 23.477], [8.687, 7.827, 17.93], [9.107, 0.81, 23.527], [6.179, 5.95, 19.451], [3.527, 2.561, 21.715], [0.782, 6.091, 19.373], [4.985, 4.238, 19.583], [9.963, 2.624, 17.744], [1.048, 7.814, 23.472], [9.107, 4.311, 23.526], [5.0, 9.559, 23.102], [7.664, 7.811, 22.004], [7.372, 9.641, 17.824], [1.0, 6.066, 21.514], [3.427, 0.752, 18.205], [8.775, 2.561, 21.715], [3.727, 7.739, 15.896], [9.916, 9.548, 17.719], [8.656, 4.316, 18.075], [2.415, 4.311, 21.998], [6.168, 9.698, 19.433], [9.107, 7.81, 23.528], [6.296, 0.813, 23.476], [8.776, 6.062, 21.714], [10.162, 4.365, 19.556], [6.03, 2.486, 19.409], [8.778, 9.56, 21.715], [6.296, 4.313, 23.478], [4.999, 6.06, 23.104], [10.179, 0.84, 19.511], [2.182, 4.392, 19.84], [5.0, 2.56, 23.104], [8.773, 0.82, 17.972], [7.142, 7.839, 19.791], [1.001, 9.565, 21.515], [6.249, 6.066, 21.52], [9.969, 6.04, 17.574], [1.047, 4.312, 23.47], [3.855, 4.312, 23.526], [2.584, 7.379, 12.924], [4.882, 0.782, 19.696], [0.786, 2.609, 19.354], [7.456, 4.303, 19.846], [7.665, 0.81, 22.004], [7.45, 0.779, 19.842], [8.515, 7.93, 15.975], [7.405, 2.51, 17.963], [3.855, 0.81, 23.526], [3.244, 7.846, 17.748], [1.0, 2.566, 21.513], [3.529, 9.561, 21.711], [2.172, 0.826, 19.83], [10.252, 6.061, 23.1], [7.664, 4.311, 22.004], [6.249, 2.566, 21.52], [3.536, 4.391, 18.195], [2.096, 9.577, 17.882], [3.854, 7.81, 23.525], [0.738, 9.537, 19.355], [3.528, 6.061, 21.713], [3.139, 10.555, 13.316], [3.614, 8.892, 12.522], [7.677, 4.421, 11.406], [0.825, 5.552, 16.172], [4.718, 2.405, 17.814], [7.4, 6.062, 17.886], [6.03, 8.885, 15.838], [9.7, 2.768, 15.702], [0.658, 3.966, 13.605], [2.047, 6.012, 17.687], [6.742, 2.942, 13.383], [6.242, 2.65, 15.762], [2.595, 2.837, 15.878], [2.232, 2.635, 17.912], [10.562, 8.063, 12.368], [8.302, 5.993, 14.66], [2.665, 1.96, 12.474], [0.601, 6.13, 14.152], [6.251, 0.695, 12.361], [3.995, 5.887, 14.39], [9.597, 9.68, 14.778], [6.086, 7.078, 14.058], [0.914, 3.736, 15.491], [8.759, 1.049, 15.935]]}, "run_times": ["melt and quench of 2 cells with the learned potential PET-MAD, 64 runs (168 atoms): 3,238 to 5,884 s each on 4 vCPUs (AMD EPYC, Intel Xeon).", "r²SCAN relaxation, 128 runs (168 atoms): 125 to 979 s each on 16 vCPUs (AMD EPYC, Intel Xeon).", "HSE06 single point, 4 runs (168 atoms): 448 to 914 s each on 16 vCPUs (AMD EPYC, Intel Xeon)."]}